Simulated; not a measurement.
{"material": "amorphous SiO₂/largely crystalline HfO₂ with an oxide layer of 75% Ti and 25% C", "family": "dipole layers between amorphous silica and largely crystalline hafnia", "design": {"dopant": "Ti", "codopant": "C", "share": 25}, "added_cations_1e14_per_cm2": {"C": 1.81, "Ti": 5.44}, "method": "Learned potentials made this structure. NEP89 quenched the two films, and PET-MAD relaxed them, and then, with every mass set to 25 u, melted the middle of the stack at 5000 K, held it at 3200 K for 4.5 ps, cooled it to 1400 K in 9 ps and then to 100 K, and relaxed it. r²SCAN at 500 eV (PAW, Γ point, dipole correction) then relaxed it for up to 12 steps, towards 0.12 eV/Å. Atoms tagged 0 stayed where the potentials put them, and those tagged 2 moved as one body. The undoped stacks' and crystalline oxides' values were calculated beforehand in the DFT code, with the same PAW files. A threshold shift is the vacuum step of a blank, which is the same stack with a layer of HfO₂, less this stack's. In trials with C alone, no chain of bonds joined the silica to the hafnia in 12 of 16 cells. The shift of such a cell is that of two separate faces with the oxide between them, and not of a bonded gate stack. About half of the carbon was free CO₂.", "check_against_measurements": "This method missed its check: for six elements, differences between mean shifts were 0.32 V off, where 0.25 was allowed and predicting no change gives 0.44. That supports a large change's direction, and not its size. The other quantities are unchecked. No measured shift was compared for C. Measured with Ti alone, in other stacks: about +0.25 V for 1 nm of its oxide (Maeng et al., Applied Physics Letters 96, 082905, 2010).", "limits": "There is no silicon channel, gate metal or fixed charge, and the layer was put at the interface by hand. The potentials have no explicit long-range electrostatics. PET-MAD's energies favour large dipoles more than r²SCAN's do, so it probably exaggerates differences between layers. The slab's free faces can set its gap. The melt's height is fixed by an assumed volume for each oxide, which the added thickness mostly repeats.", "note": "This is one small glass. Its step scatters from glass to glass by 0.6 to 1.2 V, depending on the layer, so only the mean of many is a prediction. A state's shares are as the DFT code divides it among the atoms, and another division would give other shares.", "zero_of_the_shifts": "The blank only adds HfO₂ to HfO₂, which should shift nothing, yet its vacuum step lies 0.26 ± 0.05 V from that of the stack with no layer, for an unknown cause. So the zero of these shifts is unsure by about that much, and those from the blank were mostly more negative than the measured ones. This layer's mean shift is negative from the blank and positive from the stack with no layer, so the calculation doesn't show which way it moves a threshold.", "threshold_shift_of_all_cells_V": {"mean": -0.143, "standard_error": 0.059, "cells": 124, "mean_from_the_stack_with_no_layer": 0.131}, "r2SCAN": {"vacuum_step_hafnia_less_silica_eV": -1.52, "slab_gap_eV": 3.29, "highest_filled_state_shares": {"O": 0.95, "Si": 0.0, "Hf": 0.03, "Ti": 0.02, "C": 0.0}, "lowest_empty_state_shares": {"O": 0.2, "Si": 0.0, "Hf": 0.04, "Ti": 0.75, "C": 0.0}, "threshold_shift_V": -0.103, "largest_force_left_eV_per_angstrom": 0.105, "dopants": {"C": {"effective_coordination_number": 2.0, "oxygen_bond_angstrom": 1.161, "share_of_its_oxygens_on_Si": 0.0, "share_of_its_oxygens_on_Hf": 0.0}, "Ti": {"effective_coordination_number": 4.27, "oxygen_bond_angstrom": 1.86, "share_of_its_oxygens_on_Si": 0.17, "share_of_its_oxygens_on_Hf": 0.7}}, "Si_O_Si_bridges": 45, "oxygens_on_one_Si": 6, "O_O_bonds": 0}, "structure_from_the_learned_potentials": {"cell_angstrom": [10.5, 10.5, 29.0], "elements": "O Si O Si O O O Si Si Si Si O O O O O O O Si O O O O O O O O Si Si O O O Si Si Si Si O O O O O Si O Si Si O O Si O O O Si Si Si O O Si O O O O O O O O O O Si Si O O Si O O O O Hf O Hf O Hf O O O O O O O Hf O O O O Hf O Hf Hf Hf Hf Hf O O O O O O O O Hf Hf O O O O O O O O Hf Hf O O Hf O Hf O O Hf O Hf O Hf O O Hf O Hf O Hf Hf O Hf O O O O Ti O O Ti O O O O Ti O Ti O O O O Ti C O Ti O O C", "tags": "111000110111011110001100110111010010110011110001111000000001000001000001122112111111121221121221221122221211112111222112122222222112112122121122111111111111111111111111", "positions_angstrom": [[8.191, 5.952, 12.151], [2.476, 2.842, 13.55], [6.192, 2.602, 9.52], [8.991, 2.382, 6.246], [5.299, 9.043, 7.145], [9.316, 6.219, 5.16], [1.83, 1.386, 13.083], [7.496, 0.332, 11.334], [4.609, 7.704, 7.728], [1.336, 3.881, 11.131], [5.27, 1.973, 10.726], [1.925, 0.299, 10.472], [9.418, 9.768, 7.507], [0.548, 2.432, 11.107], [6.896, 5.58, 9.45], [2.11, 7.724, 13.375], [4.275, 5.148, 9.527], [3.86, 3.095, 8.033], [1.38, 1.75, 6.605], [6.755, 5.609, 5.152], [2.571, 3.721, 12.181], [4.907, 7.585, 9.316], [10.026, 8.776, 5.159], [5.055, 3.831, 5.893], [5.475, 2.707, 12.149], [8.268, 1.206, 10.155], [8.08, 2.36, 7.6], [5.468, 6.166, 9.953], [9.648, 6.044, 11.452], [10.114, 7.566, 11.844], [10.437, 7.407, 7.358], [7.553, 0.933, 12.848], [5.292, 5.45, 5.826], [2.692, 6.386, 6.177], [2.786, 1.054, 9.327], [8.342, 5.941, 8.786], [5.633, 6.382, 11.541], [9.52, 5.7, 9.841], [0.071, 2.704, 6.518], [8.96, 0.892, 5.541], [1.899, 4.212, 9.633], [1.07, 0.985, 11.678], [0.332, 4.993, 11.792], [9.798, 9.036, 11.233], [9.948, 10.167, 6.009], [8.339, 5.241, 7.345], [8.464, 3.611, 5.327], [7.361, 1.657, 8.87], [8.199, 9.367, 11.281], [0.008, 10.288, 12.0], [5.139, 3.085, 16.549], [4.161, 2.634, 6.511], [5.199, 0.071, 7.66], [8.218, 5.172, 5.726], [0.951, 0.298, 6.007], [2.693, 2.35, 5.839], [10.4, 7.28, 5.727], [2.547, 5.174, 7.27], [3.906, 0.121, 8.638], [10.32, 8.868, 9.704], [8.208, 7.57, 8.626], [5.4, 6.366, 7.193], [3.919, 6.022, 5.143], [6.625, 0.3, 8.368], [1.715, 1.569, 8.168], [3.71, 2.009, 10.306], [4.995, 1.237, 6.534], [9.597, 8.398, 8.357], [3.162, 4.442, 8.598], [3.12, 7.67, 7.071], [1.366, 6.71, 5.325], [6.744, 6.482, 12.728], [4.67, 5.573, 15.928], [1.847, 9.681, 23.853], [1.848, 6.183, 23.857], [0.935, 1.142, 18.518], [4.31, 4.463, 19.735], [1.846, 2.681, 23.854], [4.013, 1.16, 16.17], [0.251, 6.185, 20.172], [4.054, 0.791, 19.818], [2.511, 2.412, 16.916], [2.604, 10.304, 16.586], [5.474, 6.316, 20.185], [5.234, 9.642, 20.223], [4.252, 4.433, 21.844], [7.799, 8.227, 18.582], [9.502, 4.439, 21.843], [2.998, 7.932, 23.429], [7.62, 0.495, 19.217], [7.317, 1.178, 16.832], [9.506, 7.931, 21.844], [0.282, 7.798, 18.165], [2.994, 0.932, 23.426], [6.773, 0.934, 22.04], [1.598, 6.184, 18.437], [0.412, 9.681, 22.324], [5.663, 6.183, 22.328], [4.084, 7.988, 19.672], [9.44, 7.844, 19.662], [9.499, 0.938, 21.841], [1.527, 4.433, 22.039], [9.538, 9.685, 23.792], [9.536, 2.686, 23.794], [0.458, 4.389, 18.251], [9.54, 6.183, 23.799], [7.067, 9.048, 16.083], [0.685, 8.52, 15.019], [1.358, 9.663, 17.984], [9.535, 4.385, 19.726], [6.777, 4.434, 22.038], [6.939, 3.043, 14.645], [0.185, 2.714, 20.239], [4.405, 8.294, 15.229], [4.248, 0.933, 21.844], [7.099, 6.183, 23.857], [4.289, 9.684, 23.801], [2.759, 7.93, 17.964], [6.516, 2.361, 18.242], [8.244, 0.934, 23.425], [3.0, 4.506, 18.159], [4.289, 6.18, 23.797], [8.248, 7.932, 23.428], [1.532, 7.932, 22.038], [2.995, 4.431, 23.428], [7.096, 2.685, 23.855], [6.779, 7.932, 22.04], [5.659, 2.684, 22.327], [7.098, 9.682, 23.854], [9.556, 0.991, 19.577], [10.386, 9.66, 20.176], [5.66, 9.682, 22.328], [8.305, 5.981, 19.633], [8.39, 2.921, 19.006], [0.409, 2.683, 22.324], [5.36, 0.366, 14.669], [8.246, 4.434, 23.427], [1.523, 0.932, 22.037], [3.152, 4.179, 16.071], [0.411, 6.184, 22.328], [5.447, 2.527, 20.148], [6.778, 6.344, 18.374], [4.254, 7.938, 21.846], [4.286, 2.682, 23.796], [2.709, 9.792, 19.566], [4.884, 0.938, 17.999], [6.16, 1.861, 13.643], [1.777, 3.81, 14.645], [5.956, 4.426, 18.593], [6.003, 9.04, 14.707], [6.337, 5.498, 13.934], [9.836, 2.621, 15.674], [6.691, 8.001, 13.35], [9.641, 10.229, 17.751], [7.844, 10.092, 17.533], [3.846, 2.515, 14.426], [6.295, 4.607, 15.495], [2.261, 6.09, 16.37], [2.964, 6.243, 19.926], [2.938, 2.627, 19.818], [9.46, 4.653, 14.624], [1.645, 2.836, 18.552], [9.665, 3.635, 15.139], [5.122, 7.465, 17.914], [3.854, 7.178, 16.497], [7.363, 5.457, 16.654], [5.882, 0.44, 10.982], [1.39, 8.118, 14.188]]}, "structure_after_r2SCAN": {"cell_angstrom": [10.5, 10.5, 29.0], "elements": "O Si O Si O O O Si Si Si Si O O O O O O O Si O O O O O O O O Si Si O O O Si Si Si Si O O O O O Si O Si Si O O Si O O O Si Si Si O O Si O O O O O O O O O O Si Si O O Si O O O O Hf O Hf O Hf O O O O O O O Hf O O O O Hf O Hf Hf Hf Hf Hf O O O O O O O O Hf Hf O O O O O O O O Hf Hf O O Hf O Hf O O Hf O Hf O Hf O O Hf O Hf O Hf Hf O Hf O O O O Ti O O Ti O O O O Ti O Ti O O O O Ti C O Ti O O C", "tags": "111000110111011110001100110111010010110011110001111000000001000001000001122112111111121221121221221122221211112111222112122222222112112122121122111111111111111111111111", "positions_angstrom": [[8.232, 5.774, 12.101], [2.514, 2.647, 13.506], [6.202, 2.574, 9.542], [8.991, 2.382, 6.246], [5.299, 9.043, 7.145], [9.316, 6.219, 5.16], [1.846, 1.223, 13.024], [7.509, 0.233, 11.263], [4.609, 7.704, 7.728], [1.365, 3.796, 11.128], [5.282, 1.908, 10.728], [1.917, 0.232, 10.422], [9.418, 9.768, 7.507], [0.56, 2.356, 11.091], [6.899, 5.571, 9.437], [1.927, 7.706, 13.671], [4.271, 5.143, 9.521], [3.86, 3.095, 8.033], [1.38, 1.75, 6.605], [6.755, 5.609, 5.152], [2.594, 3.59, 12.179], [4.917, 7.572, 9.319], [10.026, 8.776, 5.159], [5.055, 3.831, 5.893], [5.518, 2.58, 12.176], [8.284, 1.159, 10.133], [8.08, 2.36, 7.6], [5.472, 6.145, 9.944], [9.683, 5.955, 11.422], [10.098, 7.486, 11.84], [10.437, 7.407, 7.358], [7.604, 0.766, 12.797], [5.292, 5.45, 5.826], [2.692, 6.386, 6.177], [2.782, 1.038, 9.32], [8.342, 5.941, 8.786], [5.642, 6.275, 11.544], [9.545, 5.67, 9.805], [0.071, 2.704, 6.518], [8.96, 0.892, 5.541], [1.918, 4.16, 9.637], [1.054, 0.887, 11.631], [0.374, 4.922, 11.771], [9.791, 8.946, 11.208], [9.948, 10.167, 6.009], [8.339, 5.241, 7.345], [8.464, 3.611, 5.327], [7.37, 1.649, 8.866], [8.19, 9.263, 11.175], [-0.022, 10.211, 11.966], [5.234, 2.736, 16.459], [4.161, 2.634, 6.511], [5.199, 0.071, 7.66], [8.218, 5.172, 5.726], [0.951, 0.298, 6.007], [2.693, 2.35, 5.839], [10.4, 7.28, 5.727], [2.547, 5.174, 7.27], [3.906, 0.121, 8.638], [10.358, 8.805, 9.697], [8.208, 7.57, 8.626], [5.4, 6.366, 7.193], [3.919, 6.022, 5.143], [6.625, 0.3, 8.368], [1.715, 1.569, 8.168], [3.718, 1.962, 10.318], [4.995, 1.237, 6.534], [9.597, 8.398, 8.357], [3.162, 4.442, 8.598], [3.12, 7.67, 7.071], [1.366, 6.71, 5.325], [6.8, 6.298, 12.688], [4.76, 5.247, 15.867], [1.931, 9.268, 23.76], [1.932, 5.77, 23.765], [1.017, 0.745, 18.418], [4.398, 4.064, 19.646], [1.93, 2.267, 23.761], [4.066, 0.808, 16.084], [0.345, 5.773, 20.087], [4.17, 0.392, 19.719], [2.591, 2.046, 16.829], [2.695, 9.924, 16.501], [5.57, 5.925, 20.096], [5.334, 9.239, 20.129], [4.336, 4.02, 21.751], [7.904, 7.834, 18.507], [9.586, 4.025, 21.75], [3.082, 7.518, 23.336], [7.708, 0.103, 19.13], [7.44, 0.826, 16.732], [9.59, 7.517, 21.752], [0.37, 7.397, 18.098], [3.079, 0.518, 23.334], [6.857, 0.52, 21.948], [1.694, 5.802, 18.363], [0.496, 9.268, 22.231], [5.747, 5.769, 22.236], [4.162, 7.615, 19.586], [9.533, 7.436, 19.58], [9.583, 0.524, 21.748], [1.611, 4.02, 21.946], [9.623, 9.272, 23.699], [9.621, 2.272, 23.701], [0.56, 3.994, 18.169], [9.624, 5.769, 23.707], [7.113, 8.705, 16.026], [0.501, 8.439, 15.351], [1.426, 9.278, 17.884], [9.626, 3.977, 19.629], [6.861, 4.021, 21.945], [7.07, 2.792, 14.593], [0.274, 2.309, 20.147], [4.502, 7.977, 15.146], [4.333, 0.519, 21.751], [7.184, 5.769, 23.764], [4.374, 9.27, 23.709], [2.838, 7.568, 17.897], [6.606, 2.002, 18.126], [8.328, 0.52, 23.333], [3.089, 4.119, 18.09], [4.374, 5.767, 23.704], [8.333, 7.519, 23.335], [1.616, 7.519, 21.945], [3.079, 4.017, 23.335], [7.18, 2.271, 23.762], [6.864, 7.518, 21.947], [5.743, 2.271, 22.235], [7.182, 9.268, 23.762], [9.644, 0.589, 19.49], [10.483, 9.258, 20.08], [5.744, 9.268, 22.236], [8.401, 5.574, 19.535], [8.485, 2.527, 18.894], [0.494, 2.27, 22.232], [5.427, 0.099, 14.596], [8.331, 4.02, 23.334], [1.608, 0.519, 21.944], [3.26, 3.838, 16.02], [0.496, 5.77, 22.235], [5.55, 2.124, 20.046], [6.859, 5.983, 18.323], [4.338, 7.525, 21.754], [4.37, 2.269, 23.703], [2.806, 9.426, 19.47], [4.978, 0.564, 17.882], [6.21, 1.64, 13.611], [1.82, 3.557, 14.64], [6.035, 4.052, 18.514], [6.066, 8.78, 14.644], [6.426, 5.3, 13.89], [9.934, 2.397, 15.791], [6.823, 7.82, 13.286], [9.726, 9.852, 17.661], [7.933, 9.733, 17.448], [3.887, 2.265, 14.363], [6.399, 4.333, 15.417], [2.367, 5.747, 16.314], [3.062, 5.858, 19.841], [3.034, 2.212, 19.723], [9.585, 4.398, 14.662], [1.728, 2.44, 18.464], [9.778, 3.397, 15.218], [5.21, 7.118, 17.838], [3.946, 6.854, 16.423], [7.471, 5.119, 16.599], [5.893, 0.367, 10.945], [1.215, 8.07, 14.504]]}, "run_times": ["melt and quench of 2 cells with the learned potential PET-MAD, 64 runs (168 atoms): 2,254 to 6,858 s each on 4 vCPUs (AMD EPYC, Intel Xeon).", "r²SCAN relaxation, 124 runs (168 atoms): 97 to 1,110 s each on 16 vCPUs (AMD EPYC, Intel Xeon).", "HSE06 single point, 4 runs (168 atoms): 434 to 783 s each on 16 vCPUs (AMD EPYC, Intel Xeon)."]}